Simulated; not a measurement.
{"formula": "BaV(SO4)2", "space_group": "R-3", "property": "magnetocrystalline anisotropy and orbital moments", "method": {"name": "r²SCAN with spin–orbit coupling, in the projected form, by second variation", "program": "dft", "known_error": "On insulators with first-row d³ or high-spin d⁵ ions in our tests, it missed the measured anisotropy by up to 0.35 meV per magnetic atom. On eight of those in the DFT code, second variation missed by up to 0.13 meV, which was half of that crystal's measured value, and gave the wrong sign for one with a tiny anisotropy. r²SCAN has no unique form for spins that can tilt. On 60 random magnets with small cells, in the DFT code but with older PAW data and coarser k-meshes, the spin–orbit part in its multicollinear form, which we trust less, differed from the projected form's by a median of 21%, and had the other sign for 6. In the projected form, second variation came within 10% of self-consistent runs for 56 of the 58 of those that had both."}, "notes": ["These values belong to the calculated collinear order, which may well not be the real one, and another order would have others.", "The anisotropy is for 0 K, and includes the dipolar energy. We haven't tested the orbital moments against measurements.", "The remaining notes are on the crystal's structure and ground state.", "In our tests on oxides, the gap in r²SCAN with a U missed measured ones by 0.5 eV on average, and was about as often too wide as too narrow.", "r²SCAN+U can choose the wrong magnetic order, or give one to a crystal that really has none."], "caution": "Some of these results are doubtful; see the notes after them.", "values": {"anisotropy_constant_MJ_per_m3": -0.015, "anisotropy_energy_meV_per_magnetic_atom": -0.014, "easy_plane_at_right_angles_to": "c", "direction_is_clear_of_the_known_error": false, "spin_magnetisation_T": 0.22, "orbital_moments_μB": {"spins along c": {"V": -0.028}, "spins along a": {"V": -0.028}}}, "structure": {"cell": {"a": 4.932, "c": 22.141}, "sites": [["Ba", "3a", 0, 0, 0], ["V", "3b", 0, 0, 0.5], ["S", "6c", 0, 0, 0.2449], ["O", "6c", 0, 0, 0.312], ["O", "18f", 0.0133, 0.2922, 0.2246]], "relaxed_in": "r²SCAN+U (U = 1 eV on V)", "starting_structure": "a calculated one from the Alexandria database"}, "ground_state": {"method": "r²SCAN+U", "program": "dft", "energy_above_hull_meV_per_atom": 44, "magnetic_order": "ferromagnetic", "kind_of_order_is_decided_in_this_method": false}, "notes_on_the_results": {"notes": ["Spin–orbit coupling is added to the collinear state by second variation. In r²SCAN the spin moments within atomic spheres are V 2.31 μB. This calculation leaves out the U, so its moments and gap differ from the ground state's. Without spin–orbit coupling, and on a rough k-mesh, the gap is about 3.1 eV.", "The spins come out lying in the plane at right angles to c. Along c they cost 0.0142 meV per magnetic atom more, so K = −0.0146 MJ/m³. K is less than semilocal functionals usually miss by in an insulator, so which direction is easier isn't settled.", "In meV per magnetic atom, the energy along a less that along c is made of −0.0010 from spin–orbit coupling in second variation and −0.0132 from the dipolar fields between the atoms (without a sample's shape). Half the change in each element's spin–orbit energy is Ba −0.0002, V −0.0029, S +0.0013, O +0.0008. That splits what two elements cause together equally between them, and would add up to the first part if second order were exact.", "Orbital moments are means over a site's atoms, projected on orthogonalised (Löwdin) atomic orbitals, in second variation, and positive where parallel to the atom's spin.", "The anisotropy field 2|K|/M would be 0.163 T, but no field, magnetic hardness or energy product is given as a value, since K's sign isn't settled.", "The dipolar part is summed over the spin density of the run without spin–orbit coupling. It leaves out each atom's field on itself, taking an atom to be all the points that lie nearest to it. With touching spheres as the atoms, it would be −0.0147 meV per magnetic atom, in place of −0.0132.", "In its projected form, r²SCAN sees the spin density only along the direction that is being tested, so a tilt of the spins away from that direction has no exchange field.", "The finest k-mesh has 512 points, with a smearing of 0.05 eV. The directions are compared by their free energies at that smearing. The PAW data and the cutoff, of 594 eV, are the defaults of the DFT code.", "The remaining notes are on the crystal's structure and ground state.", "The magnetic order is undecided, since the lowest states are too close to rank with confidence."]}, "run_times": {"this_property": ["r²SCAN single point (12 atoms, 64 k-points, spin-polarised): 11 s on 4 vCPUs (Intel Xeon).", "NumPy and SciPy, dipolar sum over the spin density: 9 s on 4 vCPUs (Intel Xeon).", "r²SCAN single point with force-theorem magnetic anisotropy, continued from the converged state, 2 runs (12 atoms, 64 k-points, spin-polarised): 35 s and 85 s (512-point k-mesh for the non-self-consistent bands) on 4 vCPUs (Intel Xeon).", "Together these used 9.3 vCPU-minutes."]}}